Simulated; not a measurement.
{"formula": "Ti3CrB4", "space_group": "Pmmm", "property": "magnetic moments under pressure", "method": {"name": "r²SCAN, from cells of slightly less and more volume with the shape and atoms relaxed, at 0 K", "program": "dft", "known_error": "In our tests of r²SCAN on three strongly magnetic metals, the net moment's fall with pressure was within 12% of the measured one in two of them, but three times too small in YFe₂, and in 29 crystals whose d ln m/d ln V was 1 or more, another meta-GGA found no magnetic order in half, and typically differed by a factor of two in the rest."}, "notes": ["The remaining notes are on the crystal's structure and ground state.", "r²SCAN puts the magnetic metals Cr, Fe and Co too low in energy beside many of their compounds, so one that has been made can seem unstable, most of all where that element is among its competing phases.", "r²SCAN can give a metal moments that are too large, or that the real one lacks, and can choose the wrong order."], "caution": "The crystal's structure or ground state is in some doubt; see the notes after the results.", "structure": {"cell": {"a": 3.028, "b": 3.202, "c": 8.275}, "sites": [["Ti", "1a", 0, 0, 0], ["Ti", "2s", 0.5, 0, 0.3137], ["Cr", "1g", 0, 0.5, 0.5], ["B", "2r", 0, 0.5, 0.2162], ["B", "2t", 0.5, 0.5, 0.1064]], "relaxed_in": "r²SCAN", "starting_structure": "a calculated one, made by putting other elements into a structure from the Materials Project or the Crystallography Open Database and relaxing it with the learned potential PET-OMat"}, "values": {"log_moment_slope_with_log_volume": 2.65, "hydrostatic_bulk_modulus_GPa": 214}, "ground_state": {"method": "r²SCAN", "program": "dft", "energy_above_hull_meV_per_atom": 42, "magnetic_order": "ferromagnetic", "kind_of_order_is_decided_in_this_method": false}, "notes_on_the_results": {"notes": ["With 2% less and more volume (steps of 0.02 in ln V), and the shape and atoms relaxed, in the same magnetic order, the pressure changes by +4.46 and −4.08 GPa, which is a bulk modulus of 214 GPa. Each 1% of volume changes a by 0.28%, b by 0.39% and c by 0.33%.", "The integral of the spin density's size, which is 0.33 μB per atom, changes by −5.14% when squeezed and by +5.47% when stretched, so d ln m/d ln V is 2.65. The net moment changes by −0.032 and +0.035 μB per formula unit.", "The remaining notes are on the crystal's structure and ground state.", "The magnetic order is undecided, since the lowest states are too close to rank with confidence."]}, "run_times": {"this_property": ["r²SCAN relaxation in a fixed cell, 6 runs (8 atoms, 1,056 k-points, spin-polarised): from 12 s (1 step) to 25 s (4 steps) on 16 vCPUs (AMD EPYC), summing to 1.8 min."]}}